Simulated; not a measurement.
{"formula": "KNaIn2Br4", "space_group": "P2/m", "property": "electric field gradients and quadrupole couplings", "method": {"name": "r²SCAN+rVV10", "program": "dft", "known_error": "In our tests on 74 crystals, 83 quadrupole couplings of various elements lay typically 10% from the measured ones, and within 25% four times in five, though small ones can be far off."}, "notes": ["The gradients are for atoms at rest. Vzz is the tensor's principal value of largest size. A coupling is the size of eQVzz/h, for the isotope's tabulated quadrupole moment Q (Stone, IAEA, INDC(NDS)-0833, 2021). A site's number counts its element's sites in the structure's order.", "Spin–orbit coupling is left out, which can move the gradients at and beside In. In our tests it moved some heavy elements' by next to nothing, and Bi's in Bi₂Se₃ by over half.", "The remaining notes are on the crystal's structure and ground state.", "The gap of a halide in r²SCAN+rVV10 is typically 25 to 35% too narrow, by our tests."], "structure": {"cell": {"a": 7.746, "b": 4.46, "c": 8.05, "beta": 108.58}, "sites": [["K", "1a", 0, 0, 0], ["Na", "1e", 0.5, 0.5, 0], ["In", "1f", 0, 0.5, 0.5], ["In", "1g", 0.5, 0, 0.5], ["Br", "2m", 0.2701, 0, 0.7739], ["Br", "2n", 0.2586, 0.5, 0.2333]], "relaxed_in": "r²SCAN+rVV10", "starting_structure": "a calculated one from the Alexandria database"}, "values": {"sites": {"K": {"Vzz_1e21_V_per_m2": -0.47, "asymmetry": 0.45, "isotope": "39K", "quadrupole_coupling_size_MHz": 0.687, "highest_NQR_line_MHz": 0.355}, "Na": {"Vzz_1e21_V_per_m2": 0.107, "asymmetry": 0.11, "isotope": "23Na", "quadrupole_coupling_size_MHz": 0.269, "highest_NQR_line_MHz": 0.135}, "In1": {"Vzz_1e21_V_per_m2": -1.05, "asymmetry": 0.26, "isotope": "115In", "quadrupole_coupling_size_MHz": 19.5, "highest_NQR_line_MHz": 3.24}, "In2": {"Vzz_1e21_V_per_m2": -1.43, "asymmetry": 0.5, "isotope": "115In", "quadrupole_coupling_size_MHz": 26.7, "highest_NQR_line_MHz": 4.36}, "Br1": {"Vzz_1e21_V_per_m2": -3.31, "asymmetry": 0.48, "Vzz_axis": "towards a neighbouring K", "isotope": "79Br", "quadrupole_coupling_size_MHz": 24.7, "highest_NQR_line_MHz": 12.8}, "Br2": {"Vzz_1e21_V_per_m2": 3.39, "asymmetry": 0.4, "Vzz_axis": "at 16° to its shortest bond (to Na)", "isotope": "79Br", "quadrupole_coupling_size_MHz": 25.3, "highest_NQR_line_MHz": 13.0}}}, "ground_state": {"method": "r²SCAN+rVV10", "program": "dft", "energy_above_hull_meV_per_atom": 60, "magnetic_order": "none"}, "notes_on_the_results": {"notes": ["By Löwdin's projections, Br1's p orbital along the axis of Vzz holds 1.86 electrons, and the two across it 1.85 each on average; Br2's p orbital along the axis of Vzz holds 1.84 electrons, and the two across it 1.86 each on average. These counts move charge from anions to cations, so they compare only between sites with like neighbours, and to about 0.03 electron. In our tests an imbalance of under 0.2 electron followed the gradient poorly."]}, "run_times": {"this_property": ["r²SCAN+rVV10 single point with electric field gradients (8 atoms, 144 k-points): 24 s on 4 vCPUs (Intel Xeon).", "r²SCAN+rVV10 single point (8 atoms, 144 k-points): 27 s on 4 vCPUs (Intel Xeon).", "Together these used 3.4 vCPU-minutes."]}}